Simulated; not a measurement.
{"formula": "CaBiO3", "space_group": "Pnma", "property": "band gap", "method": {"name": "HSE06, without phonons or spin–orbit coupling, but for the values that name the coupling", "program": "dft", "known_error": "In our tests HSE06 closed several narrow gaps, of up to 0.3 eV, and an optical one of 0.75 eV. A zero can also be false where the real crystal has a lower symmetry."}, "notes": ["The calculation keeps the crystal's symmetry, so it could miss a gap that needs orbitals or charges to order, or atoms to pair."], "caution": "The crystal's structure or ground state is in some doubt; see the notes after the results.", "structure": {"cell": {"a": 5.975, "b": 8.622, "c": 5.752}, "sites": [["Ca", "4a", 0, 0, 0], ["Bi", "4c", 0.0279, 0.25, 0.4923], ["O", "4c", 0.3896, 0.25, 0.6687], ["O", "8d", 0.1698, 0.5824, 0.6645]], "relaxed_in": "r²SCAN", "starting_structure": "a calculated one from the Materials Project"}, "values": {"band_gap_eV": 0.0, "band_gap_with_spin_orbit_eV": 0.0}, "ground_state": {"method": "r²SCAN", "program": "dft", "energy_above_hull_meV_per_atom": 132, "band_gap_eV": 0.0, "band_gap_with_spin_orbit_eV": 0.0, "magnetic_order": "none"}, "notes_on_the_results": {"notes": ["The valence and conduction bands overlap, by at least 0.27 eV.", "When HSE06 is made self-consistent with spin–orbit coupling, any gap is still under 0.05 eV.", "The remaining notes are on the crystal's structure and ground state.", "The crystal lies 132 meV per atom above another structure of this formula, one from OQMD in space group R3.", "The ground state's bands, in r²SCAN, touch or overlap only slightly, and that functional can close a real gap."]}, "run_times": {"this_property": ["HSE06 single point with band energies (20 atoms, 64 k-points, bands at 5 k-points): 46 s on 16 vCPUs (AMD EPYC).", "HSE06+SOC single point (20 atoms, 64 k-points): 4.5 min on 32 vCPUs (Intel Xeon).", "Together these used 2.6 vCPU-hours."]}}